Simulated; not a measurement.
{"formula": "Nb2CoIrGe2", "space_group": "Pm", "property": "spin–orbit splittings at the band edges", "method": {"name": "r²SCAN with spin–orbit coupling", "program": "dft", "known_error": "In our tests on 11 semiconductors with no atom heavier than tellurium, r²SCAN's split-off energies were typically 5% under the measured ones (in Carrier and Wei, arXiv:cond-mat/0403409), while its gaps are usually too narrow, and its spin splittings have had only one test against measurement (Sakano et al., arXiv:1205.3005)."}, "notes": ["The bands, and so the gap, were made self-consistent with spin–orbit coupling, with no atom moved.", "Coordinates of k are in the reciprocal axes of the conventional cell.", "The remaining notes are on the crystal's structure and ground state.", "r²SCAN puts the magnetic metals Cr, Fe and Co too low in energy beside many of their compounds, so one that has been made can seem unstable, most of all where that element is among its competing phases.", "In an intermetallic compound, boride, carbide or silicide of a transition metal, the gap in r²SCAN can be too wide as well as too narrow."], "values": {"r²SCAN_gap_without_the_coupling_eV": 0.98, "r²SCAN_gap_with_the_coupling_eV": 0.91, "valence_top_at": "Γ", "conduction_bottom_at": "zone-boundary point k = (0.5, 0.5, −0.5)", "valence_spin_splitting_meV": 0, "valence_spin_splitting_coefficient_α_eV_Å": 0.08, "conduction_spin_splitting_meV": 0, "conduction_spin_splitting_coefficient_α_eV_Å": "under 0.05"}, "structure": {"cell": {"a": 7.162, "b": 4.121, "c": 13.682, "beta": 99.77}, "sites": [["Nb", "1a", 0, 0, 0], ["Nb", "1a", 0.2385, 0, 0.7494], ["Nb", "1a", 0.4879, 0, 0.5029], ["Nb", "1a", 0.7459, 0, 0.2416], ["Nb", "1b", 0.0101, 0.5, 0.5055], ["Nb", "1b", 0.2452, 0.5, 0.2411], ["Nb", "1b", 0.5031, 0.5, 0.006], ["Nb", "1b", 0.7644, 0.5, 0.7583], ["Co", "1a", 0.1858, 0, 0.5659], ["Co", "1a", 0.6882, 0, 0.0615], ["Co", "1a", 0.941, 0, 0.8171], ["Co", "1b", 0.186, 0.5, 0.0602], ["Ir", "1a", 0.4336, 0, 0.3097], ["Ir", "1b", 0.438, 0.5, 0.8157], ["Ir", "1b", 0.6881, 0.5, 0.5671], ["Ir", "1b", 0.9363, 0.5, 0.311], ["Ge", "1a", 0.1238, 0, 0.381], ["Ge", "1a", 0.3706, 0, 0.1174], ["Ge", "1a", 0.6351, 0, 0.8803], ["Ge", "1a", 0.8825, 0, 0.631], ["Ge", "1b", 0.1213, 0.5, 0.8796], ["Ge", "1b", 0.367, 0.5, 0.6265], ["Ge", "1b", 0.6244, 0.5, 0.377], ["Ge", "1b", 0.8737, 0.5, 0.1178]], "relaxed_in": "r²SCAN", "starting_structure": "a calculated one from the Open Quantum Materials Database"}, "ground_state": {"method": "r²SCAN", "program": "dft", "energy_above_hull_meV_per_atom": 28, "magnetic_order": "none"}, "notes_on_the_results": {"notes": ["Without the coupling, the valence edge at Γ has three levels within 65 meV. With it, the second pair of levels there lies 100 meV lower than the first, and the third 129 meV lower. The closest fit to one threefold level has a split-off energy of 106 meV, with the reverse of the coupling's sign in p orbitals. That doesn't count as a value, since without the coupling another level lies only 54 meV beyond them, and may be among those pairs.", "Without the coupling, the conduction edge isn't a threefold level that lies clear of the other bands, so it gets no split-off energy.", "Spins at the valence edge: the band's two branches lie within 1 meV of each other. Near Γ they part by 2αk, with a linear coefficient α of 0.08 eV Å along [0 1 0] and next to nothing across it. The spins keep mostly to one axis, along [1 0 3]. Their component along it makes up 100% of their squared length, with each direction of k weighted by its splitting squared. Rashba's pattern makes up 50% of the spins' squared length, with the same weights.", "Spins at the conduction edge: the band's two branches lie within 1 meV of each other. Near the zone-boundary point k = (0.5, 0.5, −0.5) they have no splitting that is linear in k, or one with a coefficient under 0.05 eV Å. The fit gives about 0.046, which is too small to be resolved here."]}, "run_times": {"this_property": ["r²SCAN+SOC single point with band energies (24 atoms, 40 k-points, with a search for the band edges over many further k-points): 6.7 min on 16 vCPUs (Intel Xeon)."]}}